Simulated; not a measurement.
{"formula": "CaHfO3", "space_group": "R-3c", "property": "elastic stiffness", "method": {"name": "r²SCAN, from the stresses under small strains with the atoms relaxed, at 0 K", "program": "dft", "known_error": "In our tests of r²SCAN on semiconductors and insulators without moments, the bulk modulus was typically 6% from the measured one (167 crystals), and the shear modulus 4%, mostly too high (57)."}, "notes": ["The values leave out spin–orbit coupling.", "The remaining notes are on the crystal's structure and ground state.", "The gap in r²SCAN is typically 20 to 30% too narrow, by our tests."], "caution": "Some of these results are doubtful; see the notes after them.", "values": {"bulk_modulus_GPa": null, "shear_modulus_GPa": null, "young_modulus_GPa": null, "poisson_ratio": null, "elastically_stable": null, "elastic_constants_GPa": null, "density_g_per_cm3": 6.85}, "structure": {"cell": {"a": 5.673, "c": 13.911}, "sites": [["Ca", "6a", 0, 0, 0.25], ["Hf", "6b", 0, 0, 0], ["O", "18e", 0.4065, 0, 0.25]], "relaxed_in": "r²SCAN", "starting_structure": "a calculated one from the Open Quantum Materials Database"}, "ground_state": {"method": "r²SCAN", "program": "dft", "energy_above_hull_meV_per_atom": 32, "magnetic_order": "none"}, "notes_on_the_results": {"notes": ["A strain of about 1% moves atoms by up to 0.40 Å, and that cell ends about 5 meV per atom below the relaxed crystal. So the crystal is unstable, or only a small barrier keeps it from a lower structure, and there are no reliable elastic constants. Atoms of the site O move furthest, one of them roughly along [21−1], under the strain ε₁ = −0.3%, ε₂ = −0.7%, ε₆ = −0.9% (x along a and y in the plane of a and b).", "A linear fit to the stresses all the same gives, in GPa, C₁₁ = 265, C₁₂ = 79.3, C₁₃ = 139, C₃₃ = 267, C₄₄ = 29.8, C₁₄ = −40.4 (atoms relaxed under strains of about 1%, x along a and y in the plane of a and b). Hill's mean of those gives a bulk modulus of 167 GPa and a shear modulus of 40.4 GPa. These numbers may be far off, and don't count as results.", "That fit includes the lower structure's stress, so its numbers aren't this crystal's.", "The remaining notes are on the crystal's structure and ground state.", "The crystal lies 32 meV per atom above another structure of this formula, one from the Materials Project in space group Pnma."]}, "run_times": {"this_property": ["r²SCAN relaxation in a fixed cell for the elastic constants, 4 runs (10 atoms, 5×5×5 k-mesh): from 12 s to 29 s (both of those: 5 steps) on 16 vCPUs (AMD EPYC), summing to 84 s."]}}